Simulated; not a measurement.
{"formula": "Ca3LaB24", "space_group": "Cmmm", "property": "electric field gradients and quadrupole couplings", "method": {"name": "r²SCAN", "program": "dft", "known_error": "In our tests on 74 crystals, 83 quadrupole couplings of various elements lay typically 10% from the measured ones, and within 25% four times in five, though small ones can be far off."}, "notes": ["The gradients are for atoms at rest. Vzz is the tensor's principal value of largest size. A coupling is the size of eQVzz/h, for the isotope's tabulated quadrupole moment Q (Stone, IAEA, INDC(NDS)-0833, 2021). A site's number counts its element's sites in the structure's order."], "caution": "Some of these results are doubtful; see the notes after them.", "structure": {"cell": {"a": 8.277, "b": 11.699, "c": 5.856}, "sites": [["Ca", "2a", 0, 0, 0], ["Ca", "4j", 0, 0.2482, 0.5], ["La", "2b", 0.5, 0, 0], ["B", "4h", 0.1004, 0, 0.5], ["B", "4h", 0.3991, 0, 0.5], ["B", "8p", 0.1007, 0.2498, 0], ["B", "16r", 0.2496, 0.0748, 0.351], ["B", "16r", 0.2498, 0.1754, 0.1496]], "relaxed_in": "r²SCAN", "starting_structure": "a guess, made by putting other elements into another crystal's structure, and relaxing or resizing it with learned potentials"}, "values": {"sites": {"Ca1": {"Vzz_1e21_V_per_m2": 0.03}, "Ca2": {"Vzz_1e21_V_per_m2": 0.03}, "La": {"Vzz_1e21_V_per_m2": null}, "B1": {"Vzz_1e21_V_per_m2": -1.24, "asymmetry": 0.07, "Vzz_axis": "along a (towards a neighbouring B)", "isotope": "11B", "quadrupole_coupling_size_MHz": 1.22, "highest_NQR_line_MHz": 0.611}, "B2": {"Vzz_1e21_V_per_m2": -1.11, "asymmetry": 0.02, "Vzz_axis": "along a (towards a neighbouring B)", "isotope": "11B", "quadrupole_coupling_size_MHz": 1.09, "highest_NQR_line_MHz": 0.546}, "B3": {"Vzz_1e21_V_per_m2": -1.18, "asymmetry": 0.05, "Vzz_axis": "along a (towards a neighbouring B)", "isotope": "11B", "quadrupole_coupling_size_MHz": 1.16, "highest_NQR_line_MHz": 0.578}, "B4": {"Vzz_1e21_V_per_m2": -1.18, "asymmetry": 0.05, "Vzz_axis": "towards a neighbouring B", "isotope": "11B", "quadrupole_coupling_size_MHz": 1.16, "highest_NQR_line_MHz": 0.579}, "B5": {"Vzz_1e21_V_per_m2": -1.18, "asymmetry": 0.05, "Vzz_axis": "towards a neighbouring B", "isotope": "11B", "quadrupole_coupling_size_MHz": 1.16, "highest_NQR_line_MHz": 0.579}}}, "ground_state": {"method": "r²SCAN", "program": "dft", "energy_above_hull_meV_per_atom": 0, "magnetic_order": "none"}, "notes_on_the_results": {"notes": ["In 10²¹ V/m², Vzz comes out as +0.13 (asymmetry 0.70) at La. That isn't given as a value, since it changes much with the k-points.", "By Löwdin's projections, B1's p orbital along the axis of Vzz holds 0.94 electrons, and the two across it 0.78 each on average; B4's p orbital along the axis of Vzz holds 0.93 electrons, and the two across it 0.78 each on average; B5's p orbital along the axis of Vzz holds 0.93 electrons, and the two across it 0.78 each on average. These counts move charge from anions to cations, so they compare only between sites with like neighbours, and to about 0.03 electron. In our tests an imbalance of under 0.2 electron followed the gradient poorly.", "At Ca1 and Ca2, a coarser mesh of k-points may change the gradient by up to a quarter, or by 0.04 × 10²¹ V/m² where it is small.", "At Ca1 the asymmetry comes out as 0.41, and 43Ca's coupling and highest NQR line as 0.031 and 0.007 MHz. Only Vzz is given as a value, and it shows only that the gradient is near zero, since in a metal so small a one may be mostly the k-mesh's noise.", "At Ca2 the asymmetry comes out as 0.41, and 43Ca's coupling and highest NQR line as 0.029 and 0.006 MHz. Only Vzz is given as a value, and it shows only that the gradient is near zero, since in a metal so small a one may be mostly the k-mesh's noise."]}, "run_times": {"this_property": ["r²SCAN single point with electric field gradients, 2 runs (28 atoms): 8 s (192 k-points) and 14 s (441 k-points) on 16 vCPUs (AMD EPYC).", "r²SCAN single point (28 atoms, 288 k-points): 13 s on 16 vCPUs (AMD EPYC).", "Together these used 9.3 vCPU-minutes."]}}